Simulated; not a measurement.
{"formula": "Zr4RhPd", "space_group": "Cmmm", "property": "electric field gradients and quadrupole couplings", "method": {"name": "r²SCAN", "program": "our DFT code", "known_error": "In our tests on 74 crystals, 83 quadrupole couplings of various elements lay typically 10% from the measured ones, and within 25% four times in five, though small ones can be far off."}, "notes": ["The gradients are for atoms at rest. Vzz is the tensor's principal value of largest size. A coupling is the size of eQVzz/h, for the isotope's tabulated quadrupole moment Q (Stone, IAEA, INDC(NDS)-0833, 2021). A site's number counts its element's sites in the structure's order.", "The gradient at Pd is what is left of large parts that cancel. In our repeats of gradients over 0.3 × 10²¹ V/m² that passed our other checks, our DFT code's and VASP's sizes differed by over a quarter at 3 of 36 sites of Pd and 12 of 55 of Pt."], "caution": "Some of these results are doubtful; see the notes after them.", "values": {"sites": {"Zr1": {"Vzz_1e21_V_per_m2": 3.76, "asymmetry": 0.1, "isotope": "91Zr", "quadrupole_coupling_size_MHz": 16.0, "highest_NQR_line_MHz": 4.79}, "Zr2": {"Vzz_1e21_V_per_m2": 3.11, "asymmetry": 0.09, "isotope": "91Zr", "quadrupole_coupling_size_MHz": 13.2, "highest_NQR_line_MHz": 3.96}, "Rh": {"Vzz_1e21_V_per_m2": -3.7, "asymmetry": 0.01}, "Pd": {"Vzz_1e21_V_per_m2": -6.27, "asymmetry": 0.02, "Vzz_axis": "along b", "isotope": "105Pd", "quadrupole_coupling_size_MHz": 100, "highest_NQR_line_MHz": 30.0}}}, "structure": {"cell": {"a": 4.705, "b": 10.666, "c": 4.696}, "sites": [["Zr", "4i", 0, 0.3443, 0], ["Zr", "4j", 0, 0.1541, 0.5], ["Rh", "2a", 0, 0, 0], ["Pd", "2c", 0.5, 0, 0.5]], "relaxed_in": "r²SCAN", "starting_structure": "a calculated one from the Open Quantum Materials Database"}, "ground_state": {"method": "r²SCAN", "program": "our DFT code", "energy_above_hull_meV_per_atom": 0, "magnetic_order": "none"}, "notes_on_the_results": {"notes": ["By Löwdin's projections, Pd's d orbitals hold 9.24 electrons, and dxy + dx²−y² − (dxz + dyz)/2 − dz² is +0.01, with z along the axis of Vzz. These counts move charge from anions to cations, so they compare only between sites with like neighbours, and to about 0.03 electron. A positive imbalance makes Vzz more positive, but uneven p orbitals, which aren't counted, often outweigh it.", "At Zr1, Zr2 and Rh, a coarser mesh of k-points may change the gradient by up to a quarter, or by 0.04 × 10²¹ V/m² where it is small."]}, "run_times": {"this_property": ["Our DFT code, r²SCAN single point with electric field gradients (6 atoms, 3,456 k-points): 17 s on 16 vCPUs (AMD EPYC).", "Our DFT code, r²SCAN single point with electric field gradients (6 atoms, 1,512 k-points): 30 s on 4 vCPUs (AMD EPYC).", "Our DFT code, r²SCAN single point (6 atoms, 864 k-points): 25 s on 4 vCPUs (AMD EPYC).", "Together these used 8.2 vCPU-minutes."]}}